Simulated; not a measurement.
{"formula": "Nb2O5", "space_group": "P-1", "property": "Bader charges", "method": {"name": "r²SCAN, with Bader's analysis of the density", "program": "our DFT code", "known_error": "In our tests on over 100 crystals, our DFT code's and VASP's mean charges of an element differed by 0.01 e in the median, and by about 0.3 e at most, in perchlorates, where our DFT code's match a calculation with all the electrons."}, "notes": ["Sites are numbered by element in the order of the structure's list, and are given only where an element's atoms differ by 0.05 e or more.", "A Bader charge is not an oxidation state: in a salt it's usually smaller, and in an alloy it also counts how the atoms share the space.", "Our own script averages the atoms' charges, and gives any maximum of the density on a bond between two like atoms of a non-metal or metalloid to those atoms.", "The remaining notes are on the crystal's structure and ground state.", "The gap in r²SCAN is typically 20 to 30% too narrow, by our tests."], "caution": "The crystal's structure or ground state is in some doubt; see the notes after the results.", "values": {"mean_charges_e": {"Nb": 2.89, "O": -1.16}, "charges_of_unlike_sites_e": {"Nb1": 2.89, "Nb2": 2.91, "Nb3": 2.89, "Nb4": 2.9, "Nb5": 2.98, "Nb6": 2.8, "Nb7": 2.88, "Nb8": 2.9, "Nb9": 2.9, "Nb10": 2.87, "O1": -1.12, "O2": -1.12, "O3": -1.12, "O4": -1.23, "O5": -1.23, "O6": -1.11, "O7": -1.23, "O8": -1.14, "O9": -1.14, "O10": -1.22, "O11": -1.1, "O12": -1.09, "O13": -1.11, "O14": -1.2, "O15": -1.09, "O16": -1.12, "O17": -1.13, "O18": -1.12, "O19": -1.29, "O20": -1.11, "O21": -1.13, "O22": -1.22, "O23": -1.09, "O24": -1.23, "O25": -1.21, "O26": -1.12}, "mean_basin_volumes_Å3": {"Nb": 9.4, "O": 15.0}}, "structure": {"cell": {"a": 7.657, "b": 11.3, "c": 11.412, "alpha": 88.01, "beta": 80.29, "gamma": 80.28}, "sites": [["Nb", "2i", 0.0787, 0.2078, 0.4395], ["Nb", "2i", 0.1426, 0.3186, 0.1158], ["Nb", "2i", 0.187, 0.4471, 0.8006], ["Nb", "2i", 0.1993, 0.8877, 0.3218], ["Nb", "2i", 0.2515, 0.9962, 0.9971], ["Nb", "2i", 0.2654, 0.4143, 0.5254], ["Nb", "2i", 0.3038, 0.1143, 0.6754], ["Nb", "2i", 0.3061, 0.5551, 0.2177], ["Nb", "2i", 0.3605, 0.672, 0.8936], ["Nb", "2i", 0.404, 0.791, 0.5643], ["O", "1a", 0, 0, 0], ["O", "1d", 0.5, 0, 0], ["O", "2i", 0.043, 0.3603, 0.5194], ["O", "2i", 0.0567, 0.1354, 0.6357], ["O", "2i", 0.0772, 0.5113, 0.1868], ["O", "2i", 0.0994, 0.2665, 0.2891], ["O", "2i", 0.1234, 0.6329, 0.8681], ["O", "2i", 0.1551, 0.0387, 0.3932], ["O", "2i", 0.1699, 0.3814, 0.9553], ["O", "2i", 0.1702, 0.8111, 0.5123], ["O", "2i", 0.1914, 0.1643, 0.0675], ["O", "2i", 0.2072, 0.5307, 0.6388], ["O", "2i", 0.2242, 0.9349, 0.1661], ["O", "2i", 0.2447, 0.3091, 0.7076], ["O", "2i", 0.2544, 0.7065, 0.2705], ["O", "2i", 0.2723, 0.0744, 0.8332], ["O", "2i", 0.2866, 0.4761, 0.3688], ["O", "2i", 0.3072, 0.834, 0.9343], ["O", "2i", 0.3273, 0.2068, 0.485], ["O", "2i", 0.3413, 0.609, 0.0431], ["O", "2i", 0.3676, 0.9644, 0.606], ["O", "2i", 0.3735, 0.3592, 0.1392], ["O", "2i", 0.3776, 0.7359, 0.7132], ["O", "2i", 0.4262, 0.492, 0.8108], ["O", "2i", 0.4458, 0.8583, 0.3605], ["O", "2i", 0.4821, 0.6384, 0.4833]], "relaxed_in": "r²SCAN", "starting_structure": "a calculated one from the Materials Project"}, "ground_state": {"method": "r²SCAN", "program": "our DFT code", "energy_above_hull_meV_per_atom": 10, "magnetic_order": "none"}, "notes_on_the_results": {"notes": ["The basins leave out 2% of the cell, where the density is under 0.001 electrons per bohr³.", "The remaining notes are on the crystal's structure and ground state.", "The crystal lies 10 meV per atom above another structure of this formula, a measured one (COD 1528678) in space group C2/c."]}, "run_times": {"this_property": ["Our DFT code, r²SCAN single point with Bader charges (70 atoms, 45 k-points): 1.7 min on 16 vCPUs (AMD EPYC)."]}}